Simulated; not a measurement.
{"formula": "Ag2In2Se3S", "space_group": "C2", "property": "band gap", "method": {"name": "HSE06, without phonons or spin–orbit coupling, but for the values that name the coupling", "program": "dft", "known_error": "In our tests on 80 compounds of Cu or Ag, HSE06 missed the measured gap by 0.35 eV on average, and was usually too narrow."}, "structure": {"cell": {"a": 13.029, "b": 6.138, "c": 5.958, "beta": 117.5}, "sites": [["Ag", "4c", 0.111, 0, 0.8029], ["In", "4c", 0.1269, 0.5097, 0.3717], ["Se", "2a", 0, 0.7655, 0], ["Se", "4c", 0.2399, 0.239, 0.2353], ["S", "2b", 0, 0.2944, 0.5]], "relaxed_in": "r²SCAN+rVV10", "starting_structure": "a calculated one, made by putting other elements into a structure from the Materials Project or the Crystallography Open Database and relaxing it with the learned potential PET-OMat"}, "values": {"band_gap_eV": 1.18, "gap_type": "direct", "valence_top_at": "Γ", "conduction_bottom_at": "Γ", "least_direct_gap_eV": 1.18, "band_gap_with_spin_orbit_eV": 1.16}, "ground_state": {"method": "r²SCAN+rVV10", "program": "dft", "energy_above_hull_meV_per_atom": 2, "band_gap_eV": 0.61, "magnetic_order": "none"}, "notes_on_the_results": {"notes": ["The gap with spin–orbit coupling is HSE06's, less the 0.02 eV that the coupling takes from the gap in r²SCAN on this structure."]}, "run_times": {"this_property": ["HSE06 single point (8 atoms, 75 k-points): 72 s on 16 vCPUs (AMD EPYC).", "r²SCAN single point, 2 runs (8 atoms): 9 s (50 k-points) and 26 s (200 k-points) on 4 vCPUs (AMD EPYC).", "r²SCAN single point with band energies (8 atoms, 135 k-points, bands at 179 k-points): 17 s on 16 vCPUs (AMD EPYC).", "r²SCAN single point with band energies (8 atoms, 135 k-points, bands at 5 k-points): 16 s on 4 vCPUs (AMD EPYC).", "r²SCAN+SOC single point with band energies (8 atoms, 75 k-points, with a search for the band edges over many further k-points): 87 s on 16 vCPUs (AMD EPYC).", "Together these used 50 vCPU-minutes.", "Of these, the runs added for a study of the band edges with spin–orbit coupling (methods run: r²SCAN, r²SCAN+SOC) used 31 vCPU-minutes.", "A calculation may also rest on runs that weren't added for it."]}}